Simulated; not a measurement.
{"formula": "ScBO3", "space_group": "R-3c", "property": "surface energy and band edges", "of": {"face": "(0 1 -1 2)", "termination": "half a plane of O, with half a plane of BO at 1.05 Å, half a plane of O at 2.10 Å and Sc at 2.87 Å beneath it as cut"}, "method": {"name": "r²SCAN on a slab, with HSE06 for the band edges that are marked so", "program": "dft", "known_error": "In our tests on ten faces, ionisation energies were on average 0.4 eV off in HSE06 and 0.8 in r²SCAN, and up to 1.1 and 1.7 too low (MgO), and seven faces' affinities 0.3 and 0.4 eV off on average, and up to 0.9 and 1.2; the surface energy is untested."}, "notes": ["The band edges are the crystal's own, and leave out the face's states in the gap.", "The cut isn't flat, but goes round some atoms.", "The cut breaks 21.7 Sc–O (2.13 Å) bonds per nm², for the two new faces together.", "The slab is bare and stoichiometric. A learned potential (PET-OMat) chose its cut and starting positions, from which r²SCAN relaxed it, with its middle held. A reconstruction may have been missed.", "The remaining notes are on the crystal's structure and ground state.", "The gap in r²SCAN is typically 20 to 30% too narrow, by our tests."], "caution": "Some of these results are doubtful; see the notes after them.", "structure": {"cell": {"a": 4.763, "c": 15.302}, "sites": [["Sc", "6b", 0, 0, 0], ["B", "6a", 0, 0, 0.25], ["O", "18e", 0.2893, 0, 0.25]], "relaxed_in": "r²SCAN", "starting_structure": "a measured one from the Crystallography Open Database", "slab": {"atoms": 50, "thickness_A": 18.2, "surface_cell": {"a": 4.76, "b": 5.79, "gamma": 90.0}}}, "values": {"surface_energy_J_per_m2": 1.13, "ionisation_energy_eV": 8.34, "electron_affinity_eV": 3.54, "ionisation_energy_hse06_eV": 9.24, "electron_affinity_hse06_eV": 2.94, "gap_at_face_eV": 4.34, "filled_surface_states_above_valence_top_eV": 0.46, "tensile_surface_stress_averaged_over_directions_N_per_m": 0.9, "outer_atoms_move_out_from_slab_middle_A": {"O": -1.89}}, "ground_state": {"method": "r²SCAN", "program": "dft", "energy_above_hull_meV_per_atom": 0, "magnetic_order": "none"}, "notes_on_the_results": {"notes": ["Relaxing moves O atoms by up to 2.2 Å, so the values are of a face that has rearranged, and may no longer end as it was cut.", "Another cut of this face gives 1.13 J/m²."]}, "run_times": {"this_property": ["The learned potential PET-OMat, first guess at the structure, which DFT may not use (10 atoms): 10 s on 4 vCPUs (AMD EPYC).", "The learned potential PET-OMat, screening and relaxations of candidate slabs, 3 runs (at most 128 atoms): from 1.9 min (1 face) to 11 min (13 faces) on 16 vCPUs (AMD EPYC), summing to 18 min.", "r²SCAN relaxation in a fixed cell, 8 runs (cell with vacuum): from 12 s (30 atoms, 12 k-points, 6 steps) to 2.5 min (180 atoms, 4 k-points, 8 steps) on 16 vCPUs (AMD EPYC), summing to 5.3 min.", "r²SCAN single point, 9 runs (cell with vacuum): from 11 s (30 atoms, 20 k-points) to 84 s (180 atoms, 6 k-points) on 16 vCPUs (AMD EPYC), summing to 3.9 min.", "r²SCAN single point, 6 runs: from 6 s (10 atoms, 135 k-points) to 19 s (20 atoms, 78 k-points) on 4 vCPUs (AMD EPYC), summing to 73 s.", "r²SCAN single point with band energies, 4 runs (cell with vacuum): from 29 s (60 atoms, 15 k-points, bands at 22 k-points) to 2.5 min (180 atoms, 6 k-points, bands at 14 k-points) on 16 vCPUs (AMD EPYC), summing to 4.1 min.", "r²SCAN single point with band energies, 2 runs (10 atoms, bands at 1 k-point): 4 s (108 k-points) and 5 s (4×4×4 k-mesh) on 4 vCPUs (AMD EPYC).", "HSE06 single point with band energies (10 atoms, 4×4×4 k-mesh, bands at 1 k-point): 9 s on 16 vCPUs (AMD EPYC).", "HSE06 single point, 3 runs (cell with vacuum): from 2.8 min to 5.5 min (both of those: 30 atoms, 9 k-points) on 16 vCPUs (AMD EPYC), summing to 12 min.", "HSE06 single point (120 atoms, 4 k-points, cell with vacuum): 2.5 h on 32 vCPUs (AMD EPYC).", "Together these used 91 vCPU-hours.", "These runs were for 4 cuts of its faces together."]}}